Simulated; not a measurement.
{"formula": "Ba5Ta2O10", "space_group": "Cmc2_1", "property": "piezoelectric response", "method": {"name": "r²SCAN, from the Berry phases and stresses of strained cells, the Born charges and the vibrations at Γ, at 0 K", "program": "dft", "known_error": "In our tests of r²SCAN on three crystals like wurtzite, d₃₃ was 2 to 20% from the measured one, and a soft crystal's coefficients, or those whose electrons' and atoms' parts largely cancel, can be much further off."}, "notes": ["The values leave out spin–orbit coupling.", "The remaining notes are on the crystal's structure and ground state.", "In a wide-gap oxide of Ti, V, Nb, Ta, Mo or W, the gap in r²SCAN is typically 0 to 15% below the measured edge of absorption, by our tests."], "caution": "Some of these results are doubtful; see the notes after them.", "structure": {"cell": {"a": 6.058, "b": 10.594, "c": 18.192}, "sites": [["Ba", "4a", 0, -0.0014, 0], ["Ba", "4a", 0, 0.0067, 0.2686], ["Ba", "4a", 0, 0.3138, 0.1122], ["Ba", "4a", 0, 0.3256, 0.8854], ["Ba", "4a", 0, 0.3442, 0.6567], ["Ta", "4a", 0, 0.3328, 0.4637], ["Ta", "4a", 0, 0.3434, 0.3033], ["O", "4a", 0, 0.0718, 0.1334], ["O", "4a", 0, 0.1941, 0.3734], ["O", "4a", 0, 0.475, 0.5259], ["O", "4a", 0, 0.4863, 0.7651], ["O", "8b", 0.2198, 0.4078, 0.3882], ["O", "8b", 0.2299, 0.2368, 0.5094], ["O", "8b", 0.2389, 0.2851, 0.2451]], "relaxed_in": "r²SCAN", "starting_structure": "a guess, made by putting other elements into another crystal's structure, and relaxing or resizing it with learned potentials"}, "values": {"largest_longitudinal_e_C_per_m2": null, "largest_longitudinal_d_pC_per_N": null, "largest_shear_d_pC_per_N": null, "size_of_hydrostatic_d_pC_per_N": null, "largest_longitudinal_g_mV_m_per_N": null, "largest_thickness_coupling_k2_percent": null, "largest_shear_thickness_coupling_k2_percent": null, "largest_clamped_film_e31f_C_per_m2": null, "largest_harvesting_figure_GPa": null, "e_C_per_m2": null, "d_pC_per_N": null}, "ground_state": {"method": "r²SCAN", "program": "dft", "energy_above_hull_meV_per_atom": 5, "magnetic_order": "none"}, "notes_on_the_results": {"notes": ["No reliable coefficients were found. A vibration at Γ is imaginary, at 74i cm⁻¹, so in r²SCAN the crystal would distort, unless zero-point motion or heat holds it. The response to a strain is given only at a minimum. That vibration's kinetic energy is 60% O and 38% Ba. Moving the atoms along the vibration at 74i cm⁻¹ would lower the space group to P2_1."]}, "run_times": {"this_property": ["r²SCAN DFPT Γ-point phonons, permittivity and Born charges with their ground state (34 atoms, 24 k-points, further k-points of its own for the field's response): 2.8 min on 16 vCPUs (AMD EPYC)."]}}